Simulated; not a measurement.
{"formula": "Na3AuO", "space_group": "Pm-3m", "property": "spin–orbit splittings at the band edges", "method": {"name": "r²SCAN with spin–orbit coupling", "program": "dft", "known_error": "In our tests on 11 semiconductors with no atom heavier than tellurium, r²SCAN's split-off energies were typically 5% under the measured ones (in Carrier and Wei, arXiv:cond-mat/0403409), while its gaps are usually too narrow, and its spin splittings have had only one test against measurement (Sakano et al., arXiv:1205.3005)."}, "notes": ["The bands, and so the gap, were made self-consistent with spin–orbit coupling, with no atom moved.", "The crystal has an inversion, which with time reversal keeps every level twofold, so no band's spins are split.", "The remaining notes are on the crystal's structure and ground state.", "In our tests on compounds of Rh, Ir, Pd, Pt or Au with oxygen or a halogen, the gap in r²SCAN was typically 30 to 50% narrower than HSE06's, which may itself be too wide."], "structure": {"cell": {"a": 4.54}, "sites": [["Na", "3c", 0, 0.5, 0.5], ["Au", "1a", 0, 0, 0], ["O", "1b", 0.5, 0.5, 0.5]], "relaxed_in": "r²SCAN", "starting_structure": "a calculated one from the Alexandria database"}, "values": {"r²SCAN_gap_without_the_coupling_eV": 1.36, "r²SCAN_gap_with_the_coupling_eV": 1.31, "valence_top_at": "X", "conduction_bottom_at": "X", "valence_spin_splitting_meV": 0, "valence_spin_splitting_coefficient_α_eV_Å": 0, "conduction_spin_splitting_meV": 0, "conduction_spin_splitting_coefficient_α_eV_Å": 0}, "ground_state": {"method": "r²SCAN", "program": "dft", "energy_above_hull_meV_per_atom": 37, "magnetic_order": "none"}, "notes_on_the_results": {"notes": ["Without the coupling, neither edge is a threefold level that lies clear of the other bands, so no split-off energy is given."]}, "run_times": {"this_property": ["r²SCAN+SOC single point with band energies (5 atoms, 5×5×5 k-mesh, with a search for the band edges over many further k-points): 5 s on 16 vCPUs (Intel Xeon)."]}}